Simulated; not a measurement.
{"formula": "Ni7InGe2", "space_group": "I4/mmm", "property": "optical response and colour of a metal", "method": {"name": "r²SCAN", "program": "dft", "known_error": "In our tests on 21 metals, its reflectance near 633 nm missed the measured one by 4 percentage points in the median, but by 19 to 28 in copper, TiN and AuAl₂, and in an earlier test by 38 in VN."}, "notes": ["The spectrum is that of independent particles, without local fields or spin–orbit coupling. The free electrons' damping isn't calculated, but taken as 0.1 eV. The transitions between bands are smeared by 0.1 eV, and their lifetimes, which would smooth peaks and dips, are left out.", "A reflectance is a flat surface's at normal incidence, and the colour is that of its mirror reflection in daylight. They and ε are means over polarisations. The film is free-standing and has that mean ε, and the sunlight is AM1.5G. The sphere is far smaller than the wavelength, and a value for a range is a mean over photon energy.", "The lowest plasmon is taken as the first energy at which ε₁ rises through zero with an ε₂ under 2, or under 5 if that zero is sharp. The strongest peak of energy loss can lie far higher. Over 8 eV ε₁ often grazes zero, so the plasmon can be many eV wide, and another zero could have counted. Its energy hasn't been tested against measurement."], "values": {"unscreened_plasma_energy_of_free_electrons_eV": 3.67, "least_unscreened_plasma_energy_over_polarisations_eV": 3.45, "polarisation_of_plasmon_and_onset": "along c", "lowest_plasmon_eV": 14.75, "interband_onset_eV": null, "reflectance_percent": {"450 nm": 49, "550 nm": 56, "633 nm": 62, "650 nm": 63}, "permittivity_at_633_nm": {"ε1": -8.1, "ε2": 17}, "interband_ε2": {"0.5 eV": 102, "0.75 eV": 59, "1 eV": 49, "1.25 eV": 35, "1.5 eV": 26, "2 eV": 16, "3 eV": 10, "5 eV": 6.2}, "plasmonic_quality_−ε1/ε2_at_633_nm": 0.48, "colour_CIELAB": {"L*": 80, "a*": 2, "b*": 8, "C*": 8}, "sunlight_absorbed_by_an_opaque_piece_percent": 37, "daylight_through_a_10_nm_film_percent": 30, "width_of_hyperbolic_range_eV": 0.0, "absorption_of_a_small_sphere_in_water_um2_per_um3": {"400 to 700 nm": 21, "700 to 1350 nm": 4.5}, "mean_interband_ε2_from_800_to_2500_nm": 48}, "structure": {"cell": {"a": 3.763, "c": 18.238}, "sites": [["Ni", "2a", 0, 0, 0], ["Ni", "4d", 0, 0.5, 0.25], ["Ni", "8g", 0, 0.5, 0.0995], ["In", "2b", 0, 0, 0.5], ["Ge", "4e", 0, 0, 0.1732]], "relaxed_in": "r²SCAN", "starting_structure": "a calculated one from the Alexandria database"}, "ground_state": {"method": "r²SCAN", "program": "dft", "energy_above_hull_meV_per_atom": 128, "magnetic_order": "none"}, "notes_on_the_results": {"notes": ["The free electrons' plasma energy is 3.67 eV (3.5 across c and 4.1 along c). The plasmon is given for light polarised along c, where the crystal conducts best. That polarisation's ε₁ first rises through zero at 3.58 eV, but with an ε₂ of 8.9 that is too damped to count as a plasmon. The lowest zero that is sharp, or has little loss, is the plasmon at 14.75 eV.", "For light polarised along c, the ε₂ of the transitions between bands is already over 1 at 0.3 eV, the lowest energy that is looked at, so no onset is given. A clear window, in which it stays under 1 just above the plasmon, is looked for only where the plasmon lies under 5 eV.", "At 633 nm, depending on the polarisation, it reflects 61% across c and 65% along c, a contrast of 4 points.", "The absorption of a small sphere of it in water has no strong, clear peak between 0.5 and 5 eV, but rises to 68 μm² per μm³ by 5 eV. The sphere's plasmon needs ε₁ near −3.5 and a small ε₂.", "From 7.49 eV to 8 eV, the highest that is looked at, ε₁ is negative for one polarisation and positive for another, and that is the widest of several such stretches. But to count as hyperbolic it has to be larger in size than ε₂ in both, and no such range is 0.05 eV wide. Within that stretch it comes nearest at 7.87 eV, where ε is −0.47 + 4.3i across c and 0.52 + 4.7i along c."]}, "run_times": {"this_property": ["r²SCAN single point with independent-particle optics (10 atoms, 512 k-points, 163 bands, k·p interpolation between the k-points): 4.0 min on 4 vCPUs (Intel Xeon)."]}}